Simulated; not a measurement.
{"formula": "Cu2HgGeTeSe3", "space_group": "Cm", "property": "phonon spectrum", "method": {"name": "harmonic phonons by finite displacements in r²SCAN+rVV10", "program": "The DFT code for the forces and phonopy 4.13 for the dynamical matrices, with our own scripts for the force constants, their interpolation and the sums", "known_error": "In our tests on crystals that r²SCAN makes metals without moments, the entropy at 298 K was typically 2% from the measured one and at worst 13% too low (13 crystals), the highest optical frequency at Γ, without any longitudinal shift, typically 4% and at worst 14% (14), and the zone's boundary wasn't tested. Those tests had phonopy's usual interpolation, and not this one, which hasn't been tested against measurement. It's least sure for the softest sound waves, which it can make too stiff or too soft, and so for the displacements, above all in layers, chains or molecules."}, "notes": ["The force constants are from frozen waves at 6 distinct wavevectors, on a superlattice that is at least 11 Å across.", "The electrons are smeared by 0.15 eV, which weakens any anomaly that comes from the Fermi surface.", "The sums over the modes are given whether or not the crystal survives to each temperature, and leave out anharmonicity, thermal expansion and the electrons' part.", "The k-points can move a metal's low modes far: in our tests a denser mesh raised one by half in one metal, and made a large imaginary one real in another.", "An instability that the Fermi surface causes between the calculated wavevectors could be missed, as could a weak one to a uniform strain.", "The Debye temperature is that of a Debye spectrum with the same mean frequency, and can lie far from the usual one, which rests on the sound waves.", "Wavevectors q are in the reciprocal axes of the conventional cell. After ≡ comes the shortest equivalent one.", "The values leave out spin–orbit coupling.", "The remaining notes are on the crystal's structure and ground state.", "r²SCAN+rVV10 puts Cu's and Ag's filled d levels too high, so such a compound's gap is typically 0.6 to 1.1 eV too narrow, and can close."], "caution": "Some of these results are doubtful; see the notes after them.", "structure": {"cell": {"a": 8.31, "b": 8.282, "c": 6.941, "beta": 126.05}, "sites": [["Cu", "4b", 0, 0.236, 0], ["Hg", "2a", 0.49, 0, 0.483], ["Ge", "2a", 0.9752, 0, 0.4796], ["Te", "2a", 0.3611, 0, 0.7716], ["Se", "2a", 0.8885, 0, 0.7549], ["Se", "4b", 0.3536, 0.2706, 0.2137]], "relaxed_in": "r²SCAN+rVV10", "starting_structure": "a calculated one from the Open Quantum Materials Database"}, "values": {"has_imaginary_modes": false, "highest_frequency_cm-1": 266, "optical_frequencies_at_gamma_cm-1": [31, 35, 49, 64, 82, 83, 126, 127, 141, 156, 164, 167, 172, 174, 180, 182, 190, 201, 233, 238, 259], "frequencies_at_zone_boundary_cm-1": {"q = (0, 0, 1/2)": [26, 31, 38, 44, 49, 53, 70, 76, 101, 106, 132, 132, 155, 164, 168, 171, 178, 181, 184, 191, 197, 240, 244, 266], "q = (1, 0, 0) ≡ (0, 1, 0)": [29, 33, 33, 38, 47, 52, 65, 73, 111, 122, 125, 139, 148, 149, 172, 173, 177, 184, 189, 193, 197, 239, 240, 266], "q = (1, 0, 1/2)": [31, 31, 35, 38, 47, 54, 69, 74, 113, 121, 124, 140, 148, 154, 170, 172, 174, 182, 188, 191, 198, 236, 244, 264], "q = (1/2, 1/2, 1/2)": [32, 35, 42, 53, 57, 65, 76, 77, 105, 110, 125, 131, 147, 155, 168, 170, 172, 182, 190, 195, 201, 238, 247, 258], "q = (1/2, 1/2, 0)": [33, 36, 41, 52, 59, 66, 75, 79, 100, 109, 127, 133, 148, 153, 166, 170, 174, 182, 191, 194, 201, 239, 249, 254]}, "dispersion_cm-1": {"(ζ, 0, 0)": {"ζ = 0": [0, 0, 0, 31, 35, 49, 64, 82, 83, 126, 127, 141, 156, 164, 167, 172, 174, 180, 182, 190, 201, 233, 238, 259], "ζ = 1/4*": [19, 22, 33, 34, 48, 56, 62, 82, 82, 124, 127, 140, 155, 163, 164, 169, 173, 182, 185, 192, 200, 236, 240, 258], "ζ = 1/2*": [28, 31, 38, 41, 58, 59, 76, 77, 92, 121, 125, 135, 154, 156, 164, 172, 172, 182, 189, 194, 199, 241, 242, 259], "ζ = 3/4*": [30, 33, 39, 40, 52, 58, 68, 71, 114, 116, 124, 137, 150, 151, 168, 173, 177, 181, 192, 192, 197, 241, 241, 263], "ζ = 1": [29, 33, 33, 38, 47, 52, 65, 73, 111, 122, 125, 139, 148, 149, 172, 173, 177, 184, 189, 193, 197, 239, 240, 266]}, "(0, ζ, 0)": {"ζ = 0": [0, 0, 0, 31, 35, 49, 64, 82, 83, 126, 127, 141, 156, 164, 167, 172, 174, 180, 182, 190, 201, 233, 238, 259], "ζ = 1/4*": [17, 19, 32, 35, 42, 52, 63, 80, 83, 125, 127, 142, 153, 162, 165, 170, 178, 179, 184, 191, 201, 234, 241, 258], "ζ = 1/2*": [29, 32, 34, 37, 58, 60, 71, 75, 83, 123, 126, 143, 148, 158, 164, 169, 181, 181, 186, 192, 201, 236, 244, 258], "ζ = 3/4*": [32, 33, 35, 41, 50, 58, 64, 75, 100, 122, 126, 140, 148, 153, 168, 171, 181, 183, 187, 193, 199, 238, 242, 263], "ζ = 1": [29, 33, 33, 38, 47, 52, 65, 73, 111, 122, 125, 139, 148, 149, 172, 173, 177, 184, 189, 193, 197, 239, 240, 266]}, "(0, 0, ζ)": {"ζ = 0": [0, 0, 0, 31, 35, 49, 64, 82, 83, 126, 127, 141, 156, 164, 167, 172, 174, 180, 182, 190, 201, 233, 238, 259], "ζ = 1/8*": [13, 15, 25, 32, 36, 50, 62, 81, 82, 127, 128, 140, 155, 165, 165, 171, 176, 181, 182, 190, 200, 234, 239, 260], "ζ = 1/4*": [22, 25, 37, 37, 41, 59, 61, 78, 79, 129, 130, 134, 155, 164, 167, 170, 177, 181, 183, 191, 199, 237, 241, 262], "ζ = 3/8*": [25, 30, 38, 42, 46, 55, 72, 77, 84, 121, 131, 132, 155, 164, 168, 170, 178, 181, 183, 191, 198, 239, 244, 264], "ζ = 1/2": [26, 31, 38, 44, 49, 53, 70, 76, 101, 106, 132, 132, 155, 164, 168, 171, 178, 181, 184, 191, 197, 240, 244, 266]}}, "density_of_states": {"bin_width_cm-1": 20, "percent_of_modes": [0, 12, 10, 10, 2, 4, 10, 8, 14, 15, 2, 4, 7, 2]}, "mean_frequency_cm-1": 134, "mean_frequency_by_element_cm-1": {"Cu": 122, "Hg": 59, "Ge": 185, "Te": 121, "Se": 153}, "debye_temperature_of_the_mean_frequency_K": 256, "widest_gap_cm-1": 32, "branch_groups": [{"branches": 21, "range_cm-1": [0, 201], "kinetic_energy_percent": {"Se": 38, "Cu": 29, "Hg": 14, "Te": 14}}, {"branches": 3, "range_cm-1": [233, 266], "kinetic_energy_percent": {"Ge": 60, "Se": 35}}], "zero_point_energy_meV_per_atom": 24.8, "vibrational_free_energy_meV_per_atom": {"50 K": 23, "100 K": 17, "200 K": -9, "298 K": -46, "600 K": -204, "1000 K": -474}, "vibrational_entropy_J_per_K_mol_atoms": {"50 K": 7.5, "100 K": 17.4, "200 K": 31.7, "298 K": 41.1, "600 K": 58.1, "1000 K": 70.8}, "isochoric_heat_capacity_J_per_K_mol_atoms": {"50 K": 10.3, "100 K": 18.0, "200 K": 22.7, "298 K": 23.9, "600 K": 24.7, "1000 K": 24.8}, "isochoric_specific_heat_at_298_K_J_per_g_K": 0.25, "mean_on_site_force_constant_N_per_m": {"Cu": 67, "Hg": 64, "Ge": 174, "Te": 135, "Se": 127}, "rms_displacement_along_one_axis_at_298_K_Å": {"Cu": 0.138, "Hg": 0.156, "Ge": 0.1, "Te": 0.11, "Se": 0.11}, "rms_displacement_along_one_axis_at_0_K_Å": {"Cu": 0.054, "Hg": 0.045, "Ge": 0.042, "Te": 0.039, "Se": 0.044}, "rms_displacement_by_axis_at_298_K_Å": {"Cu": {"a": 0.136, "b": 0.135, "c": 0.141}, "Hg": {"a": 0.145, "b": 0.166, "c": 0.147}, "Ge": {"a": 0.1, "b": 0.102, "c": 0.098}, "Te": {"a": 0.106, "b": 0.114, "c": 0.116}, "Se": {"a": 0.109, "b": 0.11, "c": 0.107}}}, "ground_state": {"method": "r²SCAN+rVV10", "program": "dft", "energy_above_hull_meV_per_atom": 25, "magnetic_order": "none"}, "notes_on_the_results": {"notes": ["For the interpolation, each force constant is shared among its pair's periodic images, with weights that fall as the seventh power of their distance, and the shares are then adjusted to meet Born and Huang's conditions of rotational invariance and zero stress. That leaves the modes at the superlattice's own wavevectors as they were calculated.", "The zone's boundary is listed only where a wave doubles the cell. The softest mode there has 73% of its kinetic energy on Hg and 15% on Se, and moves the atoms mostly along b. Hg moves furthest.", "It's calculated as a metal, without LO–TO splitting, so if the real crystal has a gap, the top of each band of modes may be too low.", "The dispersion's lines are in the reciprocal axes of the conventional cell, and run from Γ up to the wave that doubles the primitive cell. A point with * is interpolated, which is least sure for the lowest branches, and can make a real mode imaginary, or an imaginary one real."]}, "run_times": {"this_property": ["r²SCAN+rVV10 single point, 121 runs: from 21 s (8 atoms, 480 k-points) to 87 s (16 atoms, 240 k-points) on 16 vCPUs, summing to 1.7 h.", "phonopy, phonon spectrum and thermal properties from given force constants (8 atoms): 2 s on 4 vCPUs (AMD EPYC).", "phonopy, phonon spectrum and thermal properties from given force constants (8 atoms): 1 s on 1 vCPU (Intel Xeon).", "phonopy, phonon density of states from given force constants (8 atoms): 1 s on 1 vCPU (Intel Xeon).", "phonopy, phonon dispersion from given force constants (8 atoms): 1 s on 1 vCPU (Intel Xeon).", "Together these used 27 vCPU-hours."]}}